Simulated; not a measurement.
{"formula": "Ba2SeS", "space_group": "R-3m", "property": "orbital make-up of the electronic states", "method": {"name": "r²SCAN+rVV10, with Löwdin's projections of the states", "program": "our DFT code", "known_error": "In our tests on 61 crystals, our DFT code and VASP agreed within 0.05 eV on a centre and 1 point on a share nine times in ten, but another choice of orbitals often changes a share by 10 to 60% of itself, and typically moves a centre by 0.1 eV, or by 0.3 for an early metal's d and 0.7 for a metal's p."}, "notes": ["Our DFT code projects the states on free atoms' orbitals, made orthogonal by Löwdin's method, and our own script averages over energy, so counts and shares are approximate.", "A shell's centre is the mean energy of the middle 80% of its filled states, over all its element's atoms, and its marks are the means around their 10% and 90% points. Its count includes its share of the bonds, so a formally empty shell has one too.", "Energies are from the valence-band top, and states are counted down to −17 eV. A shell may have gaps between its marks, so its centre is a mean and needn't be a level. Weight in a distant band can pull a mark far out, and the centre too.", "The shares of the highest filled and the lowest empty state are means over any states that are degenerate with them. Those within 0.3 eV can differ, since a flatter band nearby can outweigh that state.", "The rest of the states lies in shells that aren't named, such as most elements' outer s, or in no orbital, as between the atoms. Most metals' empty p shells aren't projected on, so their neighbours' counts and shares take in part of that weight.", "The empty d shell of Ba is projected on for the shares, and not for the counts.", "The d shell of Ba is wide enough to take in part of the neighbours' states, so its weight in the filled states can be too high.", "These states are calculated without spin–orbit coupling, which would split Ba 5p and Se 4p.", "The remaining notes are on the crystal's structure and ground state.", "The gap in r²SCAN+rVV10 is typically 20 to 30% too narrow, by our tests."], "structure": {"cell": {"a": 4.595, "c": 22.526}, "sites": [["Ba", "6c", 0, 0, 0.2473], ["Se", "3a", 0, 0, 0], ["S", "3b", 0, 0, 0.5]], "relaxed_in": "r²SCAN+rVV10", "starting_structure": "a calculated one from the Alexandria database"}, "values": {"filled_shells": {"Ba 5p": {"electrons_per_atom": 6.0, "centre_eV": -11.77, "lower_mark_eV": -12.4, "upper_mark_eV": -10.8}, "Se 4p": {"electrons_per_atom": 5.5, "centre_eV": -0.71, "lower_mark_eV": -1.5, "upper_mark_eV": -0.3}, "S 3p": {"electrons_per_atom": 5.5, "centre_eV": -0.96, "lower_mark_eV": -1.6, "upper_mark_eV": -0.4}}, "shares_within_0.3_eV_of_the_valence_band_top_percent": {"Se 4p": 59, "S 3p": 31, "Ba 5d": 7, "the rest": 3}, "shares_within_0.3_eV_of_the_conduction_band_bottom_percent": {"Ba 5d": 96, "Se 4p": 1, "S 3p": 1, "the rest": 2}, "shares_of_the_highest_filled_state_percent": {"Se 4p": 64, "S 3p": 32, "Ba 5d": 1, "the rest": 3}, "shares_of_the_lowest_empty_state_percent": {"Ba 5d": 98, "the rest": 2}}, "ground_state": {"method": "r²SCAN+rVV10", "program": "our DFT code", "energy_above_hull_meV_per_atom": 4, "magnetic_order": "none"}, "notes_on_the_results": {"notes": ["The highest energy at which Ba 5p holds most of the states is −11.55 eV, and the next band begins 0.60 eV above that."]}, "run_times": {"this_property": ["Our DFT code, r²SCAN+rVV10 single point with density of states, 2 runs (4 atoms, 7×7×7 k-mesh, 14×14×14 k-mesh for the density of states): 11 to 12 s each on 16 vCPUs (AMD EPYC).", "Of these, the runs added for the analysis of the shells (methods run: r²SCAN+rVV10) used 2.9 vCPU-minutes.", "Of these, the runs added for the analysis of the band edges (methods run: r²SCAN+rVV10) used 3.2 vCPU-minutes.", "A calculation may also rest on runs that weren't added for it."]}}